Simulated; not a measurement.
{"formula": "Cs4IrO4", "space_group": "C2/m", "property": "orbital make-up of the electronic states", "method": {"name": "r²SCAN, with Löwdin's projections of the states", "program": "our DFT code", "known_error": "In our tests on 61 crystals, our DFT code and VASP agreed within 0.05 eV on a centre and 1 point on a share nine times in ten, but another choice of orbitals often changes a share by 10 to 60% of itself, and typically moves a centre by 0.1 eV, or by 0.3 for an early metal's d and 0.7 for a metal's p."}, "notes": ["Our DFT code projects the states on free atoms' orbitals, made orthogonal by Löwdin's method, and our own script averages over energy, so counts and shares are approximate.", "A shell's centre is the mean energy of the middle 80% of its filled states, over all its element's atoms, and its marks are the means around their 10% and 90% points. Its count includes its share of the bonds, so a formally empty shell has one too.", "What a shell has below the lowest energy that is counted, as in the 2s bands of N, O and F, is left out, so its count can be short.", "Energies are from the valence-band top, and states are counted down to −12 eV, or −17 for Cs 5p. A shell may have gaps between its marks, so its centre is a mean and needn't be a level. Weight in a distant band can pull a mark far out, and the centre too.", "The shares of the highest filled and the lowest empty state are means over any states that are degenerate with them. Those within 0.3 eV can differ, since a flatter band nearby can outweigh that state.", "The rest of the states lies in shells that aren't named, such as most elements' outer s, or in no orbital, as between the atoms. Most metals' empty p shells aren't projected on, so their neighbours' counts and shares take in part of that weight.", "The empty d shell of Cs isn't projected on, so the other atoms' shares take in part of that weight.", "These states are calculated without spin–orbit coupling, which would split Cs 5p and Ir 5d.", "The remaining notes are on the crystal's structure and ground state.", "The magnetic orders were compared without spin–orbit coupling, which is strong on Ir, and can change which is lowest.", "r²SCAN can choose the wrong magnetic order, or give one to a crystal that really has none."], "caution": "The crystal's structure or ground state is in some doubt; see the notes after the results.", "structure": {"cell": {"a": 10.432, "b": 6.727, "c": 6.739, "beta": 109.06}, "sites": [["Cs", "4i", 0.1907, 0, 0.5872], ["Cs", "4i", 0.3843, 0, 0.1559], ["Ir", "2a", 0, 0, 0], ["O", "8j", 0.108, 0.2014, 0.1797]], "relaxed_in": "r²SCAN", "starting_structure": "a calculated one from the Materials Project"}, "values": {"filled_shells": {"Cs 5p": {"electrons_per_atom": 5.9, "centre_eV": -9.2, "lower_mark_eV": -10.0, "upper_mark_eV": -8.5}, "Ir 5d": {"electrons_per_atom": 6.7, "centre_eV": -3.74, "lower_mark_eV": -5.8, "upper_mark_eV": -0.5}, "O 2p": {"electrons_per_atom": 5.1, "centre_eV": -2.89, "lower_mark_eV": -5.6, "upper_mark_eV": -1.1}}, "shares_within_0.3_eV_of_the_valence_band_top_percent": {"O 2p": 53, "Ir 5d": 41, "the rest": 7}, "shares_within_0.3_eV_of_the_conduction_band_bottom_percent": {"Ir 5d": 51, "O 2p": 41, "the rest": 8}, "shares_of_the_highest_filled_state_percent": {"O 2p": 54, "Ir 5d": 41, "the rest": 5}, "shares_of_the_lowest_empty_state_percent": {"Ir 5d": 51, "O 2p": 38, "the rest": 12}}, "ground_state": {"method": "r²SCAN", "program": "our DFT code", "energy_above_hull_meV_per_atom": 0, "magnetic_order": "antiferromagnetic"}, "notes_on_the_results": {"notes": ["The highest energy at which Cs 5p holds most of the states is −8.43 eV, and the next band begins 2.35 eV above that.", "The remaining notes are on the crystal's structure and ground state.", "An estimate puts this formula's other structure higher. It rests on a stored DFT result in VASP's r²SCAN, shifted by a fit to the scale of our DFT code's r²SCAN. Only the shift depends on a structure that a learned potential relaxed.", "Without a U, the gap in r²SCAN of a compound with moments on an open d shell can be several times too narrow."]}, "run_times": {"this_property": ["Our DFT code, r²SCAN single point with density of states (18 atoms, 75 k-points, 486-point k-mesh for the density of states, spin-polarised): 59 s on 16 vCPUs (AMD EPYC)."]}}